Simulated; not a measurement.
{"formula": "SrSbF5", "space_group": "Pbcm", "property": "Seebeck coefficient against doping and temperature", "of": {"carriers": "electrons"}, "method": {"name": "Boltzmann equation at a constant relaxation time, on r²SCAN's bands with spin–orbit coupling", "program": "The DFT code and BoltzTraP2 26.3.1", "known_error": "In our only tests with gaps over 1 eV in r²SCAN, on three oxides and TiCoSb, whose gaps reach 2.2 eV, it fell short of all 14 measured coefficients, typically by a third. Our checks add no k-points between the lines that a note describes, so a value can occasionally be off by several times what they show, above all where many bands cross near an edge, as in a supercell."}, "notes": ["Each mass is that of one parabolic band with as many electrons and the same conductivity or Seebeck coefficient.", "The values without an axis are for grains of all orientations side by side.", "While one sign of carrier conducts, the coefficient depends on how the relaxation time changes with energy, and not on its length. The second set of values has scattering in proportion to the density of states, which in doped crystals missed measurements by more, nearly always falling short, and sometimes had the wrong sign.", "Doping only moves the Fermi level in the static crystal's bands, which is crude at 10²¹ per cm³. Phonon drag and polarons are left out, and whether the crystal can be so doped or so heated isn't calculated.", "The remaining notes are on the crystal's structure and ground state.", "The gap of a halide in r²SCAN is typically 25 to 35% too narrow, by our tests."], "caution": "The crystal's structure or ground state is in some doubt; see the notes after the results.", "values": {"net_doping_per_cm3": [1e+18, 1e+19, 1e+20, 1e+21], "seebeck_coefficient_microvolt_per_K": {"300 K": [-478, -286, -138, -52], "600 K": [-612, -416, -234, -90], "900 K": [-680, -483, -290, -119]}, "seebeck_coefficient_with_scattering_by_density_of_states_microvolt_per_K": {"300 K": [-405, -211, -53, -20], "600 K": [-508, -312, -133, -34], "900 K": [-579, -382, -194, -53]}, "seebeck_coefficient_by_axis_microvolt_per_K": {"a": {"300 K": [-477, -285, -136, -51], "600 K": [-610, -414, -232, -88], "900 K": [-678, -480, -287, -116]}, "b": {"300 K": [-483, -292, -144, -58], "600 K": [-623, -426, -244, -101], "900 K": [-692, -494, -301, -127]}, "c": {"300 K": [-474, -282, -133, -48], "600 K": [-605, -409, -227, -81], "900 K": [-672, -474, -282, -112]}}, "conductivity_over_relaxation_time_1e18_per_ohm_m_s": {"300 K": [0.036, 0.36, 3.4, 27], "600 K": [0.032, 0.31, 3.0, 24], "900 K": [0.027, 0.27, 2.6, 21]}, "conductivity_over_relaxation_time_by_axis_1e18_per_ohm_m_s": {"a": {"300 K": [0.034, 0.34, 3.2, 24], "600 K": [0.03, 0.3, 2.8, 22], "900 K": [0.025, 0.25, 2.4, 19]}, "b": {"300 K": [0.033, 0.33, 3.3, 28], "600 K": [0.031, 0.31, 3.0, 27], "900 K": [0.028, 0.28, 2.7, 24]}, "c": {"300 K": [0.04, 0.4, 3.6, 27], "600 K": [0.034, 0.34, 3.2, 24], "900 K": [0.028, 0.27, 2.6, 20]}}, "fermi_level_above_the_conduction_band_bottom_eV": {"300 K": [-0.07, -0.01, 0.08, 0.25], "600 K": [-0.22, -0.1, 0.04, 0.23], "900 K": [-0.4, -0.22, -0.03, 0.21]}, "conductivity_mass_in_electron_masses": {"300 K": [0.78, 0.79, 0.84, 1.1], "600 K": [0.89, 0.9, 0.93, 1.2], "900 K": [1.1, 1.1, 1.1, 1.3]}, "seebeck_mass_in_electron_masses": {"300 K": [0.89, 0.91, 1.2, 1.8], "600 K": [1.3, 1.3, 1.4, 1.6], "900 K": [1.4, 1.4, 1.5, 1.5]}, "highest_power_factor_over_relaxation_time_1e10_W_per_m_K2_s": {"300 K": 8.6, "600 K": 23, "900 K": 33}, "doping_at_that_power_factor_per_cm3": {"300 K": 5e+20, "600 K": 5e+20, "900 K": 5e+20}, "seebeck_coefficient_at_that_power_factor_microvolt_per_K": {"300 K": -78, "600 K": -133, "900 K": -162}, "with_a_coefficient_of_at_least_100_microvolt_per_K": {"highest_power_factor_over_relaxation_time_1e10_W_per_m_K2_s": {"300 K": 8.0}, "doping_at_that_power_factor_per_cm3": {"300 K": 3e+20}, "seebeck_coefficient_at_that_power_factor_microvolt_per_K": {"300 K": -101}}, "gap_of_these_bands_eV": 5.28}, "structure": {"cell": {"a": 4.403, "b": 8.801, "c": 11.179}, "sites": [["Sr", "4c", 0.013, 0.25, 0], ["Sb", "4d", 0.3922, 0.0541, 0.25], ["F", "4d", 0.0764, 0.2146, 0.25], ["F", "8e", 0.0897, 0.5117, 0.6129], ["F", "8e", 0.4743, 0.703, 0.1119]], "relaxed_in": "r²SCAN", "starting_structure": "a measured one from the Crystallography Open Database"}, "ground_state": {"method": "r²SCAN", "program": "dft", "energy_above_hull_meV_per_atom": 0, "magnetic_order": "none"}, "notes_on_the_results": {"notes": ["The bands have a gap of 5.28 eV, against a gap of 5.32 eV without spin–orbit coupling.", "Within 0.3 eV of their bottom, the conduction bands have minima at Γ (one valley), at Γ (one valley, 0.08 eV higher) and at the zone-boundary point k = (0.5, 0, 0) (one valley, 0.13 eV higher). Here k is in the reciprocal axes of the conventional cell. Valleys with a barrier of under 15 meV between them count as one. Where two bands cross, the interpolation can make the crossing look like a valley.", "The sums count the calculated bands' states within 1.2 eV of the band edges, with BoltzTraP2's limit on the Fermi function's argument (fd._FD_XMAX) set to 60. For the second set, our script finds the mean squared velocity at each energy in bins of 0.005 meV, on up to eight randomly shifted k-meshes.", "BoltzTraP2 interpolated the bands from 265 k-points that symmetry leaves distinct, and misses further points near the edges by about 1 meV. The crystal's lattice planes lie up to 11.2 Å apart, so each k-point near a band edge was put on a line of 12 across the zone, at right angles to those planes. As a check, the sums were repeated with lines of half as many, and with a Fourier series that is smoother from one line to the next, each time with other random shifts. That changes the given tables of Seebeck coefficients and conductivities by 4% or less, with a coefficient's size taken as at least 86 μV/K and at most 500.", "The highest power factor is sought among the dopings of 10¹⁷ to 10²¹ per cm³ that give the coefficient the carriers' own sign, and leave the Fermi level within 0.5 eV of the gap. At 300 K its coefficient is under 100 μV/K in size, so the carriers' own conduction of heat would leave a poor thermoelectric.", "The remaining notes are on the crystal's structure and ground state.", "Learned potentials relaxed some other structures of this formula and put them higher, and DFT didn't calculate them, so one may still be lower."]}, "run_times": {"this_property": ["r²SCAN+SOC single point with band energies, 3 runs (28 atoms, 24 k-points): from 25 s (bands at 8 k-points) to 79 s (bands at 89 k-points) on 16 vCPUs (AMD EPYC), summing to 2.4 min.", "r²SCAN+SOC single point with band energies, 2 runs (28 atoms, 24 k-points, bands at 91 k-points): 1.9 to 3.5 min each on 16 vCPUs (Intel Xeon).", "BoltzTraP2, band interpolation and Boltzmann transport, 3 runs (28 atoms, 10 bands): from 13 s (146 irreducible k-points) to 15 s (265 irreducible k-points) on 4 vCPUs (AMD EPYC), summing to 43 s.", "BoltzTraP2, band interpolation and search for valleys (28 atoms, 10 bands, 89 irreducible k-points): 2 s on 4 vCPUs (AMD EPYC).", "Together these used 2.1 vCPU-hours."]}}